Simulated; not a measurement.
{"formula": "Ag3RhBr2F6", "space_group": "C2/m", "property": "relaxed structure and formation energy", "method": {"name": "r²SCAN", "program": "dft", "known_error": "On oxides and halides in our tests, it missed measured formation enthalpies by 0.07 eV per atom and volumes by 1% on average. Its competing phases and elements may have used any of our builds. Put on one zero, their energies agreed within 0.13 meV per atom in nine of ten, but about one magnetic run in fifty ended in another state."}, "notes": ["A learned potential took the relaxation's first steps, and DFT finished it. No distortion of lower symmetry was looked for, except any that an order of spins or orbitals brings, so the crystal may be unstable against one.", "The hull is built from a list of measured and predicted phases of these elements, in the same method. Most of those were relaxed by a learned potential and then loosely by DFT, which in a few left the potential's cell as it was.", "In our tests the cohesive energies of 22 transition metals missed by 0.4 eV per atom on average, and a compound carries its elements' errors in proportion.", "The states at the Fermi level are averaged over about 0.1 eV.", "A label such as Ag1 counts that element's sites, in the structure's order.", "The formation energy is relative to fcc Ag, fcc Rh, solid Br₂ and F₂ molecules.", "Our list of phases has no other structure of this formula, so none was compared.", "Without a U, r²SCAN can turn an insulating oxide or halide with moments into a metal.", "The calculation leaves out spin–orbit coupling, which is strong on Rh, and can change or remove the moments, and with them the order and any gap.", "r²SCAN can give a metal moments that are too large, or that the real one lacks, and can choose the wrong order."], "values": {"formation_energy_eV_per_atom": -1.246, "energy_above_hull_meV_per_atom": 0, "cohesive_energy_eV_per_atom": 3.08, "band_gap_eV": 0.0, "states_at_fermi_level_per_eV_per_atom": 0.37, "unenhanced_sommerfeld_coefficient_mJ_per_K2_per_mol_of_atoms": 0.87, "density_g_per_cm3": 5.63, "volume_Å3_per_atom": 17.2, "magnetic_order": "ferromagnetic", "kind_of_order_is_decided_in_this_method": true, "net_moment_μB_per_formula_unit": 1.62, "dimensions_of_bonding": 3, "is_polar": false, "nearest_neighbours_Å": {"Rh–F": 1.9, "Ag–F": 2.49, "Ag–Br": 2.56}, "neighbours": {"Ag1": "4 F at 2.49 Å and 2 Br at 2.58 Å [AgF₄Br₂ octahedron, uneven bonds, angles 81 to 99°]", "Ag2": "4 F (2 at 2.53 and 2 at 2.57 Å) and 2 Br at 2.56 Å", "Rh": "6 F (2 at 1.90 and 4 at 1.94 Å) [RhF₆ octahedron, angles 86 to 94°]", "Br": "3 Ag (2 at 2.56 and 1 at 2.58 Å)", "F1": "1 Rh at 1.90 Å and 2 Ag at 2.57 Å", "F2": "1 Rh at 1.94 Å and 2 Ag at 2.49 and 2.53 Å"}, "shortest_distances_of_other_pairs_Å": {"Ag–Ag": 3.22, "Ag–Rh": 3.6}, "lowest_mixture_of_other_formulas": [{"formula": "Ag2RhF6", "space_group": "P4_2/mnm", "share_of_atoms": 0.75, "formation_energy_eV_per_atom": -1.543, "structure_is_from": "OQMD"}, {"formula": "Ag2Br3", "space_group": "Cm", "share_of_atoms": 0.208, "formation_energy_eV_per_atom": -0.392, "structure_is_from": "Alexandria"}, {"formula": "Br2", "share_of_atoms": 0.042}], "energy_above_that_mixture_meV_per_atom": -7}, "structure": {"cell": {"a": 12.86, "b": 6.44, "c": 4.987, "beta": 91.95}, "sites": [["Ag", "2a", 0, 0, 0], ["Ag", "4f", 0.25, 0.25, 0.5], ["Rh", "2d", 0, 0.5, 0.5], ["Br", "4i", 0.1923, 0, 0.8658], ["F", "4i", 0.3769, 0, 0.2788], ["F", "8j", 0.0671, 0.2832, 0.2992]], "relaxed_in": "r²SCAN", "before_relaxation": {"source": "a calculated one from the Alexandria database", "space_group": "C2/m", "cell": {"a": 12.985, "b": 6.666, "c": 5.146, "beta": 90.25}, "sites": [["Ag", "2a", 0, 0, 0], ["Ag", "4f", 0.25, 0.25, 0.5], ["Rh", "2d", 0, 0.5, 0.5], ["Br", "4i", 0.1924, 0, 0.8544], ["F", "4i", 0.3749, 0, 0.2905], ["F", "8j", 0.067, 0.288, 0.2972]]}}, "notes_on_the_results": {"notes": ["Through its 2 Br and 4 F, Ag1 shares corners with 8 Ag (Ag–F/Br–Ag 118 to 119°) and 4 Rh. Through its 2 Br and 4 F, Ag2 shares edges with 2 Ag and 2 Rh, and corners with 4 Ag (Ag–F/Br–Ag 118 to 119°). Through its 6 F, Rh shares edges with 4 Ag, and corners with 4 Ag."]}, "run_times": {"relaxation_and_ground_state": ["The learned potential PET-MAD, first guess at the structure, which DFT may not use (12 atoms): 15 s on 4 vCPUs (AMD EPYC).", "r²SCAN single point, 2 runs (12 atoms): 22 s (128 k-points, light settings) and 29 s (48 k-points, spin-polarised) on 4 vCPUs (Intel Xeon).", "r²SCAN single point, 16 runs (spin-polarised, light settings): from 5 s (12 atoms, 128 k-points) to 62 s (48 atoms, 36 k-points) on 16 vCPUs, summing to 4.5 min.", "r²SCAN relaxation, 6 runs (spin-polarised): from 19 s (12 atoms, 192 k-points, 7 steps) to 4.2 min (48 atoms, 120 k-points, 6 steps) on 16 vCPUs (AMD EPYC), summing to 7.5 min.", "r²SCAN single point with band energies (12 atoms, 480 k-points, bands at 300 k-points, spin-polarised): 44 s on 16 vCPUs (AMD EPYC).", "Together these used 3.5 vCPU-hours."]}}